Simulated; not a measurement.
{"formula": "PbI2", "space_group": "P6_3mc", "property": "large polarons", "method": {"name": "r²SCAN+rVV10, by Fröhlich's model and Feynman's solution of it, from the band masses, the Born charges and the vibrations at Γ, with the response to a field in r²SCAN", "program": "dft", "known_error": "In our tests on six simple semiconductors and halides, the electrons' coupling lay within 20% of the value that follows from measurements in five (listed by Devreese, arXiv:cond-mat/0004497) and was half of it in CuCl (whose measured phonon we took from memory), and holes, edges of d or f bands and compounds of Pb, Bi or Po weren't tested."}, "notes": ["Spin–orbit coupling is left out. Where an edge is made of the levels of Pb or I, other than s levels, it can change that carrier's mass severalfold, and the other values change with the mass.", "Masses are in electron masses, at the polar phonons' energy from each band edge, and α is the Fröhlich coupling. The model leaves out short-range forces, which can trap a carrier whatever its α.", "The remaining notes are on the crystal's structure and ground state.", "Without spin–orbit coupling, the gap in r²SCAN+rVV10 of a halide of Tl or Pb is typically about 10% too narrow.", "With spin–orbit coupling a gap in r²SCAN+rVV10 is usually too narrow, so it needn't be nearer the real one than the gap without."], "caution": "Some of these results are doubtful; see the notes after them.", "structure": {"cell": {"a": 4.559, "c": 14.138}, "sites": [["Pb", "2b", "1/3", "2/3", 0], ["I", "2a", 0, 0, 0.1331], ["I", "2b", "1/3", "2/3", 0.3669]], "relaxed_in": "r²SCAN+rVV10", "starting_structure": "a measured one from the Crystallography Open Database"}, "values": {"electron_frohlich_coupling": 2.18, "electron_polaron_binding_meV": 29, "electron_polaron_mass_m_e": 0.59, "hole_frohlich_coupling": 3.46, "hole_polaron_binding_meV": 48, "hole_polaron_mass_m_e": 2.0, "mean_longitudinal_polar_phonon_meV": 13}, "ground_state": {"method": "r²SCAN+rVV10", "program": "dft", "energy_above_hull_meV_per_atom": 0, "magnetic_order": "none"}, "notes_on_the_results": {"notes": ["ε∞ is 5.60 and ε₀ is 16.2, and 1/ε∞ − 1/ε₀, as a mean over directions, is 0.110. The longitudinal polar modes that screen most lie between 10 and 15 meV.", "Electrons, at Γ: the conductivity mass is 0.35, and α uses ⟨√m⟩² = 0.40. Summed over the polar modes, α is 2.18, and with a mean phonon of 13 meV the length √(ħ/2mω) is 27.2 Å. The polaron is bound by 28.9 meV, and its mass is 0.59. With the band's anisotropy, the coupling is taken to add to the polaron's mass as α = 2.66 would in a round band. By direction and band, the masses run from about 0.25 to 1.5 or more, so one mass stands for them only roughly.", "Holes, at Γ: the conductivity mass is 0.89, and α uses ⟨√m⟩² = 0.92. Summed over the polar modes, α is 3.46, and with a mean phonon of 13 meV the length √(ħ/2mω) is 17.7 Å. The polaron is bound by 47.5 meV, and its mass is 2.0.", "The lowest vibration at Γ, at 15 cm⁻¹, is too near zero to tell whether the crystal would distort."]}, "run_times": {"this_property": ["r²SCAN+rVV10 finite-difference Γ-point phonons with their ground state (6 atoms, 72 k-points): 30 s on 16 vCPUs (Intel Xeon).", "r²SCAN DFPT permittivity and Born charges with their ground state (6 atoms, 72 k-points, further k-points of its own for the field's response): 35 s on 4 vCPUs (Intel Xeon).", "r²SCAN+rVV10 single point with band energies, 3 runs (6 atoms, 50 k-points): from 10 s (bands at 8 k-points) to 19 s (bands at 42 k-points) on 4 vCPUs (Intel Xeon), summing to 44 s.", "Together these used 13 vCPU-minutes."]}}